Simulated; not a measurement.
{"formula": "In4As3P", "space_group": "Pmm2", "property": "point defect", "of": {"defect": "Sn on In's site", "site": ["In", "1a", 0, 0, 0]}, "method": {"name": "r²SCAN+rVV10 supercell at one k-point, searched from several starting structures in PBEsol, corrected for its size, and set against HSE06's band edges", "program": "VASP 6.6.1, with our DFT code for the band edges and the permittivity, and pydefect 0.10.1 for the correction", "known_error": "Twenty donors' levels were 0.15 eV from measured ones on average, but the seven deeper than 0.1 eV were 0.4 off and the worst 1.4; formation energies were 0.5 eV off for Schottky and Frenkel pairs, nearly all in halides, and a like calculation of neutral oxygen vacancies was 0.8 eV off."}, "caution": "Some of these results are doubtful; see the notes after them.", "structure": {"cell": {"a": 4.264, "b": 8.531, "c": 6.032}, "sites": [["In", "1a", 0, 0, 0], ["In", "1b", 0, 0.5, 0.0151], ["In", "2h", 0.5, 0.2559, 0.4998], ["As", "1c", 0.5, 0, 0.2544], ["As", "2g", 0, 0.2536, 0.7538], ["P", "1d", 0.5, 0.5, 0.2532]], "relaxed_in": "r²SCAN+rVV10", "starting_structure": "a calculated one from the Materials Project"}, "values": {"host_band_gap_eV": 0.64, "stable_charges": [1, 0], "transition_levels": [{"charges": "+1/0", "above_valence_band_eV": 0.63, "below_conduction_band_eV": 0.0, "kind": "shallow donor"}], "formation_energy_with_fermi_level_at_valence_band_top_eV": {"+1": -0.56, "0": 0.07}, "formation_energy_with_fermi_level_in_mid_gap_eV": -0.24, "growth_for_these_energies": {"favours_the_defect": "most", "chemical_potentials_from_elements_at_0_K_eV": {"Sn": -0.07, "In": -0.62}, "in_equilibrium_with": ["solid InP from the Materials Project", "solid SnAs from the Materials Project"]}}, "ground_state": {"method": "r²SCAN+rVV10", "program": "our DFT code", "energy_above_hull_meV_per_atom": 2, "magnetic_order": "none"}, "notes_on_the_results": {"notes": ["Charges from +1 to −1 were calculated, in a supercell of 48 atoms whose images lie 10.4 Å apart. There, at one mean-value k-point, away from Γ, VASP relaxed twelve defect structures with PBEsol, and then, with r²SCAN+rVV10, the best at each charge that the defect held. A relaxation stops, often at its first step in the second functional, once it is predicted to gain under 4 meV more in the first or 8 meV in the second, and that gain is counted. One that runs out of steps may have up to 50 meV left. The size correction (after Kumagai and Oba) uses a static permittivity of 13.7 to 14.4 by axis, from our DFT code's perturbation theory with r²SCAN. That functional gives this crystal a direct gap of only 0.36 eV, so the permittivity is a rough one, from a coarse k-mesh that avoids the points of high symmetry. Of three sites it is on the one that is lowest at a charge of +1, by 0.03 and 0.05 eV in PBEsol. Its other charges were started only there, and on another site its levels may differ.", "Aligned by the mean electrostatic potential, HSE06's valence-band top lies 0.16 eV below r²SCAN+rVV10's, and its conduction-band bottom 0.15 eV above r²SCAN+rVV10's, whose gap is 0.33 eV with the supercell's settings. Unless it is said below, a deep level stays put while those edges move, so its depth changes by that edge's shift.", "The level (+1/0) is shallow: no deeper state of its electron was found by a search that began in PBEsol, and a hydrogen-like model with a calculated band mass of 0.057 free-electron masses binds it by under 0.01 eV.", "At a charge of +1, it has 4 As at 2.62 Å, where In had 4 As at 2.63 Å.", "These energies put the crystal 2 meV per atom above its competing phases of other formulas, which is within the functional's error, so it is taken as level with them, which narrows the chemical potentials' range or fixes them.", "With the Fermi level at the valence-band top, the formation energy is 2.71 eV at a charge of −1. By these runs that charge is never stable, and in a larger cell the defect may not keep it.", "With the Fermi level less than 0.56 eV above the valence-band top its energy is below zero, so it would form until it had pushed the Fermi level back.", "With so narrow a gap in r²SCAN the bands are far from parabolic, so the band mass is rough, and so is a shallow level's depth. Only the nearest neighbours are listed, so longer bonds may be left out.", "The remaining notes are on the crystal's structure and ground state.", "In r²SCAN+rVV10, a gap as narrow as this crystal's is often half the real one, or less."]}, "run_times": {"this_property": ["Our DFT code, r²SCAN single point, 2 runs (8 atoms): 10 s (54 k-points) and 20 s (180 k-points) on 4 vCPUs (AMD EPYC).", "Our DFT code, r²SCAN single point with band energies (8 atoms, 108 k-points, bands at 135 k-points): 10 s on 16 vCPUs (AMD EPYC).", "Our DFT code, r²SCAN single point with band energies, 3 runs (8 atoms, 108 k-points): from 10 s (bands at 4 k-points) to 14 s (bands at 17 k-points) on 4 vCPUs (AMD EPYC), summing to 35 s.", "Our DFT code, HSE06 single point with band energies (8 atoms, 108 k-points, bands at 3 k-points): 2.3 min on 16 vCPUs (AMD EPYC).", "Our DFT code, r²SCAN DFPT permittivity and Born charges with their ground state (8 atoms, 54 k-points): 87 s on 16 vCPUs (AMD EPYC).", "Our DFT code, r²SCAN DFPT Γ-point phonons with their ground state (8 atoms, 54 k-points): 7.7 min on 16 vCPUs (AMD EPYC).", "pydefect, finite-size charge corrections, 11 runs: 2 to 4 s each on 4 vCPUs (AMD EPYC), summing to 30 s.", "Its runs, timed or not, include those on the perfect crystal, and any on an element, but not those behind its hull of competing phases."]}}